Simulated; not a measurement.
{"formula": "BaSi2", "space_group": "Pnma", "property": "Bader charges", "method": {"name": "r²SCAN, with Bader's analysis of the density", "program": "our DFT code", "known_error": "In our tests on over 100 crystals, our DFT code's and VASP's mean charges of an element differed by 0.01 e in the median, and by about 0.3 e at most, in perchlorates, where our DFT code's match a calculation with all the electrons."}, "notes": ["Sites are numbered by element in the order of the structure's list, and are given only where an element's atoms differ by 0.05 e or more.", "A Bader charge is not an oxidation state: in a salt it's usually smaller, and in an alloy it also counts how the atoms share the space.", "Our own script averages the atoms' charges, and gives any maximum of the density on a bond between two like atoms of a non-metal or metalloid to those atoms."], "caution": "The crystal's structure or ground state is in some doubt; see the notes after the results.", "structure": {"cell": {"a": 9.021, "b": 6.762, "c": 11.601}, "sites": [["Ba", "4c", 0.0141, 0.25, 0.1923], ["Ba", "4c", 0.3418, 0.25, 0.9048], ["Si", "4c", 0.1981, 0.25, 0.4666], ["Si", "4c", 0.4141, 0.25, 0.5897], ["Si", "8d", 0.1947, 0.0734, 0.6445]], "relaxed_in": "r²SCAN", "starting_structure": "a measured one from the Crystallography Open Database"}, "values": {"mean_charges_e": {"Ba": 1.34, "Si": -0.67}, "charges_of_unlike_sites_e": {"Si1": -0.72, "Si2": -0.54, "Si3": -0.71}, "mean_basin_volumes_Å3": {"Ba": 28.9, "Si": 29.8}}, "ground_state": {"method": "r²SCAN", "program": "our DFT code", "energy_above_hull_meV_per_atom": 0, "magnetic_order": "none"}, "notes_on_the_results": {"notes": ["The remaining notes are on the crystal's structure and ground state.", "The crystal's relaxation moved far from the starting structure.", "At its size, the gap in r²SCAN is typically 20 to 40% too narrow, by our tests, and can be under half the real one."]}, "run_times": {"this_property": ["Our DFT code, r²SCAN single point with Bader charges (24 atoms, 60 k-points): 10 s on 16 vCPUs (AMD EPYC)."]}}